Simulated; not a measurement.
{"material": "amorphous Sb₅₇Ge₁₃Se₃₀", "nominal_atomic_percent": {"Ge": 13.0, "Sb": 57.0, "Se": 30.0}, "how_its_cells_were_made": "A learned potential (a NEP) cooled 6 melts of about 100 atoms (starting temperature 1200 K) at 0.7 to 2.1 K/ps, under 0.3 GPa, and another, PET-MAD, annealed them. VASP, in r²SCAN+rVV10 without spin, then relaxed each glass's atoms and volume at 0 K. The melts were cooled under a load, which was chosen to bring six trial glasses near their measured densities. So fast a quench leaves more disorder than a real glass has, and the composition may really crystallise or unmix.", "cell": "Number 6 of 6. One cell's values scatter about the glass's.", "atoms_in_the_cell": {"Ge": 13, "Sb": 58, "Se": 30}, "structure": {"method": "A learned potential's quench, last relaxed in r²SCAN+rVV10 by our DFT code.", "cubic_cell_side_angstrom": 14.528, "positions_angstrom": {"Ge": [[0.21, 4.41, 6.54], [9.34, 12.57, 12.57], [10.38, 14.5, 9.46], [13.19, 3.46, 2.99], [13.57, 5.61, 13.75], [9.46, 12.11, 1.38], [10.11, 0.88, 3.82], [12.13, 7.23, 6.98], [12.75, 7.13, 9.35], [12.57, 2.56, 0.82], [6.43, 2.87, 2.91], [8.8, 7.08, 9.63], [7.74, 9.56, 12.85]], "Sb": [[14.48, 11.3, 1.28], [12.3, 14.49, 0.42], [2.61, 12.42, 9.97], [10.86, 11.5, 3.55], [6.01, 0.42, 2.07], [1.1, 2.42, 10.8], [2.73, 11.66, 2.22], [3.37, 12.83, 14.22], [10.15, 3.22, 14.42], [10.9, 7.63, 11.23], [7.32, 1.55, 6.83], [9.52, 8.32, 14.46], [6.57, 4.13, 7.99], [8.76, 8.11, 7.09], [9.53, 0.32, 1.21], [4.82, 8.1, 14.32], [6.81, 4.81, 0.95], [1.28, 2.13, 5.51], [13.78, 9.28, 11.98], [14.11, 0.75, 8.85], [11.4, 10.51, 0.26], [8.4, 8.68, 2.6], [0.09, 13.0, 13.39], [1.89, 13.9, 3.81], [13.09, 13.28, 2.88], [6.88, 7.34, 11.49], [14.0, 6.58, 5.14], [6.14, 14.11, 9.31], [12.55, 1.74, 4.89], [5.8, 10.13, 9.65], [11.93, 5.83, 3.15], [6.82, 5.62, 5.52], [1.19, 6.89, 12.77], [5.79, 10.92, 14.26], [4.58, 4.43, 4.11], [5.96, 7.21, 2.37], [8.43, 5.4, 12.99], [5.13, 1.84, 11.0], [3.12, 4.66, 12.43], [13.84, 10.82, 6.29], [4.13, 2.33, 5.99], [4.59, 11.47, 6.38], [9.61, 13.28, 5.37], [1.36, 3.32, 2.87], [9.2, 4.48, 9.11], [8.56, 2.93, 4.54], [4.3, 6.46, 10.42], [2.03, 8.5, 0.56], [7.09, 11.19, 2.3], [5.11, 7.64, 6.78], [1.51, 8.55, 4.63], [11.62, 4.92, 12.02], [12.1, 11.79, 12.31], [4.69, 14.37, 4.57], [4.04, 1.13, 0.12], [1.62, 5.66, 8.59], [3.19, 9.96, 8.43], [12.21, 13.3, 6.66]], "Se": [[1.4, 1.02, 1.65], [8.72, 14.5, 11.11], [9.56, 4.7, 1.91], [2.82, 0.62, 11.57], [6.28, 1.07, 13.2], [13.01, 7.02, 1.11], [10.17, 5.97, 6.41], [12.52, 3.52, 6.94], [3.03, 6.15, 6.33], [6.96, 11.24, 7.54], [0.05, 12.79, 9.39], [14.26, 8.99, 9.45], [1.33, 10.79, 12.41], [11.05, 9.38, 7.07], [13.69, 9.69, 3.86], [10.93, 12.32, 8.74], [9.02, 10.59, 11.1], [1.55, 11.95, 5.91], [13.72, 5.06, 10.11], [4.88, 9.21, 4.74], [12.19, 1.03, 10.58], [3.76, 13.9, 8.04], [14.41, 3.39, 14.06], [8.08, 3.48, 11.31], [5.56, 12.3, 11.14], [9.87, 1.47, 7.65], [2.09, 6.95, 2.64], [2.72, 3.3, 8.94], [4.11, 4.98, 0.28], [3.62, 8.71, 11.51]]}}, "density": {"method": "The volume that VASP's r²SCAN+rVV10 gave after the learned potential's quench.", "known_error": "It was about 4% under the measured density in 32 chalcogenide glasses and films.", "g_per_cm3": 5.62}, "thermal_conductivity": {"method": "Calculated by the harmonic theory of Allen and Feldman, in r²SCAN+rVV10 without spin, by our plane-wave PAW DFT code. That relaxed the cell's atoms again at its volume, to 0.003 eV/Å, and found its force constants by perturbation theory, at 300 eV and Γ. They were interpolated to 4×4×4 wavevectors. The long-ranged forces of the Born charges are left out in this cell, where the filled and empty levels at that k-point, which may be a defect's, lie within 0.5 eV, and the levels there are smeared by 0.05 eV. A mode's diffusivity sums its couplings to the others by the heat flux, and we gave that sum's delta function a Gaussian's standard deviation of 0.33 meV, which is four spacings of the lower half of the modes. The modes have Bose–Einstein statistics, and the structure is frozen at every temperature. Anharmonicity, the long free paths of sound waves, any electrons' heat and a film's interfaces are left out.", "known_error": "It usually reads low, and it failed its check on changes. For about 35 chalcogenide glasses and films at room temperature, it gave a median of about 0.75 of the measured value, and 0.6 to 1.15 for eight in ten. Most bulk selenides read about 0.7, as did Ge₂Sb₂Te₅, the best-measured film, while one laboratory's films and two Te-rich glasses mostly read high. It followed the changes among bulk Ge–Ga–Se glasses, but among like tellurides it did worse than assuming none. Other temperatures are unchecked, and many such glasses soften or crystallise below 600 K.", "at_300_k_w_per_m_k": 0.164, "along_x_y_and_z_at_300_k_w_per_m_k": [0.177, 0.16, 0.156], "by_temperature_w_per_m_k": {"100 K": 0.153, "150 K": 0.16, "200 K": 0.162, "250 K": 0.164, "300 K": 0.164, "400 K": 0.165, "500 K": 0.165, "600 K": 0.166}}, "notes_on_the_results": {"remarks": ["1 of the 6 melts showed Bragg peaks at first, and ended amorphous only when cooled again, faster."]}, "run_times": ["r²SCAN+rVV10 relaxation, perturbation theory and Allen–Feldman sums in our DFT code (101 atoms): 1,025 s on 16 vCPUs (AMD EPYC)."]}